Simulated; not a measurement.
{"material": "amorphous Si₆₅Al₂₃Ba₁₂ oxynitride with 19% N", "family": "silicate glasses and oxynitrides", "design": {"base": "Si", "second": "Al", "second_percent": 23, "third": "Ba", "third_percent": 12, "fourth": null, "fourth_percent": 0, "nitrogen": 19}, "nominal_atomic_percent": {"Al": 8.81, "Ba": 4.59, "N": 11.73, "O": 49.99, "Si": 24.89}, "method": "One cell of this glass, which learned potentials quenched from the melt and DFT then relaxed. One cell's values scatter about the glass's. Springs kept the hot anions from pairing. So fast a quench leaves more disorder than a real glass has, and the composition may really crystallise or unmix. VASP then calculated the cells in r²SCAN+rVV10 at one k-point, without spin. A cell counts as relaxed if no force is over 0.15 eV/Å. A learned potential proposes how the ions follow a strain or a field, and directions in which it slides are pinned. That can leave one cell's modulus a fifth too high. The moduli are Voigt's averages, an upper bound. Neighbours are counted within 1.32 times the cation's usual distance to its three nearest anions, and their means are over the cations. The mean bond length averages each kind of bond's median. The formation energy is from the elements' crystals and molecules, whose runs had their own cutoff and k-meshes, with no correction. The electrons' responses are plain r²SCAN's. The spectrum is of independent electrons on a finer mesh, with the empty bands raised by HSE06's shift. Tauc's line is fitted where α is 30,000 to 200,000 per cm, and no gap is given where it ends well below the cells' lowest transitions. The index is at 633 nm, from ε∞ in a finite field, with that spectrum's dispersion.", "check_against_measurements": {"summary": "Against measurements on dense films and bulk glasses of oxides and oxynitrides, this method's mean error, and its root-mean-square error in a change, were: density 1% low and 5% (45 cases); Young's modulus 18% low and 21% (29 cases); index 1% high and 3% (34 cases); dielectric constant κ 3% low and 37% (76 cases); Tauc gap 13% low and 23% (31 cases, and 1 with no value). Over amorphous materials of all sorts, they were 1% high and 2% for 50 bond lengths, and 1% high and 13% for 53 coordination numbers. No formation energy or thermal conductivity was compared.", "properties": {"density": {"bar": "met", "least_change_taken_as_resolved": "12%"}, "Young's modulus": {"bar": "missed, with an error in a change of 21% (23% among films), against a bar of 11% and 64% for predicting no change", "least_change_taken_as_resolved": "26%"}, "refractive index": {"bar": "missed, with an error in a change of 4.1% among films, against a bar of 3.5% and 19% for predicting no change", "least_change_taken_as_resolved": "7%"}, "dielectric constant κ": {"bar": "missed, with an error in a change of 37% (45% among films), against a bar of 15% and 90% for predicting no change", "least_change_taken_as_resolved": "45%"}, "Tauc gap": {"bar": "missed, with an error in a change of 23%, against a bar of 9% and 39% for predicting no change", "least_change_taken_as_resolved": "26%"}, "mean bond length": {"bar": "missed, with an error in a change of 2.7% among films, against a bar of 2% and 22% for predicting no change", "least_change_taken_as_resolved": "4%"}, "mean coordination number": {"bar": "missed, with an error in a change of 13% (15% among films), against a bar of 10% and 69% for predicting no change", "least_change_taken_as_resolved": "17%"}}}, "atoms_in_the_cell": {"Al": 9, "Ba": 4, "N": 11, "O": 49, "Si": 24}, "density_g_per_cm3": 3.174, "youngs_modulus_gpa": 102.48, "mean_coordination": 4.595, "mean_bond_length_angstrom": 1.94, "formation_energy_ev_per_atom": -2.709, "static_dielectric_constant": 8.224, "refractive_index": 1.67, "tauc_gap_ev": 5.958, "bulk_modulus_gpa": 72.559, "shear_modulus_gpa": 40.519, "electronic_dielectric_constant": 2.742, "hse06_gap_between_levels_at_gamma_ev": 4.466, "failures": [], "structure_from_the_learned_potential": {"cubic_cell_side_angstrom": 10.808, "positions_angstrom": {"Al": [[7.162, 8.914, 2.21], [6.226, 4.525, 8.561], [6.616, 9.032, 6.283], [2.187, 4.255, 1.058], [9.2, 5.259, 8.924], [7.343, 3.999, 0.746], [7.84, 5.815, 6.53], [0.857, 1.699, 8.813], [4.357, 9.24, 8.268]], "Ba": [[1.78, 4.198, 6.737], [10.594, 5.935, 3.216], [9.022, 0.669, 10.547], [4.743, 6.744, 0.323]], "N": [[4.79, 3.105, 2.415], [8.776, 6.931, 9.482], [5.198, 5.608, 3.75], [8.737, 2.044, 5.444], [5.76, 10.17, 7.391], [2.14, 2.575, 1.997], [10.383, 8.43, 7.591], [1.025, 7.958, 2.288], [1.215, 6.804, 5.831], [7.76, 6.291, 4.718], [0.155, 4.889, 9.261]], "O": [[7.493, 4.888, 2.276], [7.694, 7.804, 7.105], [5.774, 8.167, 2.978], [6.954, 3.876, 4.763], [3.048, 8.722, 7.173], [3.139, 5.311, 2.092], [7.518, 9.21, 4.832], [1.159, 10.325, 6.215], [3.73, 2.823, 10.727], [5.149, 1.507, 8.818], [3.488, 8.869, 1.641], [9.827, 7.904, 5.019], [7.446, 10.621, 1.897], [8.922, 4.053, 10.572], [6.091, 5.593, 7.052], [9.467, 10.738, 6.907], [7.755, 1.412, 8.038], [8.359, 9.329, 9.286], [0.886, 7.364, 10.47], [9.821, 8.863, 0.534], [2.512, 5.23, 10.421], [7.213, 2.254, 1.06], [2.502, 2.232, 8.485], [7.15, 8.226, 0.577], [5.407, 7.748, 5.637], [2.194, 1.488, 4.688], [2.809, 3.964, 4.25], [2.051, 6.596, 8.336], [3.609, 6.191, 6.484], [9.015, 1.841, 2.758], [8.551, 8.018, 2.797], [3.358, 7.597, 3.888], [0.536, 10.795, 8.733], [0.213, 2.348, 10.322], [0.252, 3.048, 4.067], [10.693, 0.455, 4.17], [3.801, 0.566, 1.121], [9.609, 5.997, 6.906], [6.361, 4.737, 10.294], [0.404, 4.475, 1.136], [7.93, 4.502, 7.934], [3.866, 9.578, 9.922], [10.402, 2.276, 7.642], [4.565, 3.929, 8.394], [5.078, 7.572, 8.345], [6.645, 1.443, 3.764], [6.056, 1.911, 6.277], [1.509, 9.898, 0.399], [2.212, 9.893, 3.791]], "Si": [[3.159, 10.011, 0.502], [4.93, 7.286, 4.008], [6.15, 0.977, 7.634], [8.52, 8.199, 10.566], [9.1, 1.504, 7.031], [1.881, 2.72, 3.645], [1.347, 6.051, 9.662], [6.88, 5.168, 3.758], [4.056, 4.425, 3.133], [0.634, 8.521, 0.775], [3.971, 2.619, 9.129], [10.562, 3.886, 10.594], [8.343, 7.883, 4.373], [9.877, 1.852, 4.131], [3.749, 2.173, 1.483], [0.062, 10.053, 7.378], [7.05, 2.307, 5.063], [2.394, 7.279, 6.891], [5.012, 6.769, 6.958], [8.828, 8.129, 8.252], [7.462, 1.349, 2.381], [1.375, 0.069, 4.716], [10.538, 7.266, 6.334], [2.443, 8.539, 2.912]]}}, "structure_relaxed_by_dft": {"cubic_cell_side_angstrom": 10.795, "positions_angstrom": {"Al": [[7.153, 8.906, 2.205], [6.215, 4.508, 8.535], [6.614, 9.03, 6.266], [2.199, 4.241, 1.042], [9.204, 5.263, 8.863], [7.337, 3.992, 0.729], [7.827, 5.793, 6.507], [0.857, 1.69, 8.811], [4.354, 9.228, 8.254]], "Ba": [[1.824, 4.167, 6.731], [10.63, 5.915, 3.237], [9.026, 0.661, 10.556], [4.742, 6.74, 0.305]], "N": [[4.783, 3.102, 2.428], [8.744, 6.916, 9.463], [5.195, 5.611, 3.748], [8.722, 2.046, 5.443], [5.752, 10.163, 7.383], [2.141, 2.567, 2.004], [10.371, 8.414, 7.588], [1.013, 7.959, 2.297], [1.213, 6.781, 5.811], [7.771, 6.28, 4.699], [0.159, 4.881, 9.246]], "O": [[7.484, 4.886, 2.258], [7.677, 7.793, 7.086], [5.768, 8.165, 2.977], [6.947, 3.88, 4.754], [3.057, 8.703, 7.149], [3.13, 5.31, 2.088], [7.52, 9.208, 4.816], [1.156, 10.303, 6.215], [3.711, 2.839, 10.731], [5.154, 1.516, 8.835], [3.482, 8.854, 1.641], [9.821, 7.894, 5.016], [7.429, 10.609, 1.891], [8.908, 4.043, 10.563], [6.085, 5.58, 7.03], [9.445, 10.722, 6.902], [7.75, 1.418, 8.042], [8.34, 9.32, 9.271], [0.9, 7.359, 10.457], [9.8, 8.846, 0.527], [2.522, 5.217, 10.393], [7.189, 2.253, 1.055], [2.503, 2.213, 8.491], [7.124, 8.21, 0.577], [5.404, 7.743, 5.625], [2.182, 1.501, 4.717], [2.798, 3.969, 4.249], [2.044, 6.591, 8.314], [3.61, 6.173, 6.466], [8.99, 1.842, 2.756], [8.547, 8.007, 2.778], [3.347, 7.597, 3.898], [0.523, 10.778, 8.738], [0.219, 2.347, 10.314], [0.243, 3.048, 4.059], [10.679, 0.456, 4.166], [3.807, 0.564, 1.114], [9.591, 5.996, 6.924], [6.344, 4.718, 10.268], [0.416, 4.474, 1.13], [7.922, 4.48, 7.91], [3.857, 9.563, 9.906], [10.408, 2.268, 7.626], [4.545, 3.927, 8.369], [5.076, 7.561, 8.336], [6.628, 1.437, 3.772], [6.046, 1.93, 6.291], [1.502, 9.894, 0.407], [2.215, 9.902, 3.782]], "Si": [[3.155, 9.998, 0.503], [4.919, 7.285, 4.003], [6.145, 0.98, 7.639], [8.494, 8.181, 10.548], [9.089, 1.506, 7.03], [1.873, 2.714, 3.648], [1.35, 6.043, 9.645], [6.877, 5.169, 3.744], [4.052, 4.431, 3.134], [0.626, 8.511, 0.779], [3.966, 2.621, 9.133], [10.543, 3.886, 10.58], [8.346, 7.877, 4.358], [9.854, 1.851, 4.129], [3.749, 2.164, 1.497], [0.054, 10.036, 7.379], [7.036, 2.312, 5.066], [2.393, 7.264, 6.868], [5.009, 6.76, 6.944], [8.809, 8.116, 8.236], [7.433, 1.351, 2.38], [1.373, 0.072, 4.723], [10.531, 7.257, 6.33], [2.434, 8.536, 2.915]]}}, "run_times": ["melt and quench on the learned potential PET-MAD-S 1.6 (with VASP's single points, to correct its pressure), 6 runs (97 to 99 atoms): 2,788 to 4,351 s each on 4 vCPUs (Intel Xeon).", "r²SCAN+rVV10 relaxation in VASP, 6 runs (97 to 99 atoms): 190 to 1,032 s each on 16 vCPUs (AMD EPYC, Intel Xeon).", "r²SCAN response to a field in VASP, 4 runs (97 to 99 atoms): 904 to 1,945 s each on 16 vCPUs (AMD EPYC, Intel Xeon).", "r²SCAN+rVV10 force constants in VASP, 4 runs (97 to 99 atoms): 397 to 1,033 s each on 16 vCPUs (AMD EPYC, Intel Xeon).", "r²SCAN+rVV10 elastic constants in VASP, 6 runs (97 to 99 atoms): 717 to 1,233 s each on 16 vCPUs (AMD EPYC, Intel Xeon).", "HSE06 levels in VASP, 4 runs (97 to 99 atoms): 144 to 225 s each on 16 vCPUs (AMD EPYC, Intel Xeon).", "r²SCAN optical spectrum in VASP, 4 runs (97 to 99 atoms): 324 to 709 s each on 16 vCPUs (AMD EPYC, Intel Xeon)."]}